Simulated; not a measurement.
{"formula": "Ca2AlTaO6", "space_group": "P2_1/c", "property": "relaxed structure and ground state", "method": {"name": "LDA", "program": "dft", "in_general": "The crystal is relaxed with density functional theory in a plane-wave PAW code, using LDA, the local density approximation, with spin. DFT starts from a learned potential's guess (PET-MAD or PET-OMat) where that lies near the starting structure, and from the starting structure too where the guess goes far. A few collinear magnetic orders are tried wherever a moment survives, and the relaxation keeps the starting symmetry unless such an order lowers it. All this is at 0 K, for perfectly ordered crystals, without zero-point energy, spin–orbit coupling, a Hubbard U or long-range dispersion forces.", "caveats": ["Its PAW files were made for PBE, and in tests two programs' LDA formation energies typically differed by 0.01 eV per atom, and by 0.02 in oxides."]}, "values": {"volume_Å3_per_atom": 10.67, "density_g_per_cm3": 5.98, "formation_energy_eV_per_atom": -3.469, "band_gap_eV": 4.34, "least_direct_gap_eV": 4.41, "magnetic_order": "none"}, "structure": {"cell": {"a": 5.287, "b": 5.371, "c": 9.174, "beta": 125}, "sites": [["Ca", "4e", 0.2395, 0.0413, 0.7487], ["Al", "2a", 0, 0, 0], ["Ta", "2d", 0.5, 0, 0.5], ["O", "4e", 0.1642, 0.2152, 0.4597], ["O", "4e", 0.2439, 0.7062, 0.4589], ["O", "4e", 0.3222, 0.0189, 0.2446]], "relaxed_in": "LDA", "starting_structure": "a calculated one from the Open Quantum Materials Database", "before_relaxation": {"space_group": "P2_1/c", "cell": {"a": 5.363, "b": 5.422, "c": 9.299, "beta": 125.05}, "sites": [["Ca", "4e", 0.2402, 0.0368, 0.7486], ["Al", "2a", 0, 0, 0], ["Ta", "2d", 0.5, 0, 0.5], ["O", "4e", 0.1678, 0.2178, 0.4607], ["O", "4e", 0.2423, 0.7085, 0.4599], ["O", "4e", 0.3206, 0.0173, 0.2447]]}}, "notes_on_the_results": {"notes": ["Relaxed Ca₂AlTaO₆: space group P2_1/c, 20 atoms in the primitive cell, 10.67 Å³ per atom, 5.98 g/cm³", "Neighbours: Ca has 8 O at 2.31 to 2.65 Å [2 more O at 3.02 to 3.04 Å]. Al has 6 O (4 at 1.89 and 2 at 1.90 Å) [AlO₆ octahedron]. Ta has 6 O (2 at 1.96 and 4 at 1.97 Å) [TaO₆ octahedron]. O1 has 1 Al at 1.90 Å, 1 Ta at 1.97 Å (Al–O–Ta 154°) and 3 Ca (1 at 2.33, 1 at 2.55 and 1 at 2.62 Å). O2 has 1 Al at 1.89 Å, 1 Ta at 1.97 Å (Al–O–Ta 154°) and 3 Ca (1 at 2.33, 1 at 2.53 and 1 at 2.65 Å). O3 has 1 Al at 1.89 Å, 1 Ta at 1.96 Å (Al–O–Ta 155°) and 2 Ca at 2.31 and 2.41 Å. The shortest Ca–Al distance is 3.09 Å, Ca–Ta 3.10 Å, Ca–Ca 3.70 Å and Al–Ta 3.76 Å.", "Formation energy: −3.469 eV per atom, from fcc Ca (space group Fm-3m), fcc Al (space group Fm-3m), bcc Ta (space group Im-3m) and O₂ molecules.", "Magnetism: no moments survive from a start with parallel spins.", "Band gap (LDA): 4.34 eV, indirect, from a point near k = (0.42, 0.33, −0.42) to Γ. The least direct gap is 4.41 eV, at Γ. Here k is in the reciprocal axes of the conventional cell."]}, "run_times": {"this_calculation": ["LDA single point, 2 runs (20 atoms): 17 s (48 k-points, spin-polarised) and 25 s (200 k-points) on 4 vCPUs (Intel Xeon).", "LDA relaxation (20 atoms, 48 k-points, 5 steps): 16 s on 4 vCPUs (Intel Xeon).", "LDA single point with band energies (20 atoms, 48 k-points, bands at 103 k-points): 7 s on 16 vCPUs (AMD EPYC).", "LDA single point with band energies (20 atoms, 48 k-points, bands at 20 k-points): 14 s on 4 vCPUs (Intel Xeon).", "Together these used 6.7 vCPU-minutes."]}}